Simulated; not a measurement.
{"formula": "YAgSn", "space_group": "P-62m", "property": "band gap", "method": {"name": "HSE06, without phonons or spin–orbit coupling, but for the values that name the coupling", "program": "dft", "known_error": "In our tests HSE06 closed several narrow gaps, of up to 0.3 eV, and an optical one of 0.75 eV. A zero can also be false where the real crystal has a lower symmetry."}, "values": {"band_gap_eV": 0.0, "band_gap_with_spin_orbit_eV": 0.0}, "structure": {"cell": {"a": 7.402, "c": 4.474}, "sites": [["Y", "3f", 0.4266, 0, 0], ["Ag", "3g", 0.7536, 0, 0.5], ["Sn", "1a", 0, 0, 0], ["Sn", "2d", "1/3", "2/3", 0.5]], "relaxed_in": "r²SCAN", "starting_structure": "a calculated one from the Alexandria database"}, "ground_state": {"method": "r²SCAN", "program": "dft", "energy_above_hull_meV_per_atom": 19, "band_gap_eV": 0.0, "band_gap_with_spin_orbit_eV": 0.0, "magnetic_order": "none"}, "notes_on_the_results": {"notes": ["The valence and conduction bands overlap, by at least 0.49 eV.", "When HSE06 is made self-consistent with spin–orbit coupling, any gap is still under 0.05 eV.", "The remaining notes are on the crystal's structure and ground state.", "The crystal lies 19 meV per atom above another structure of this formula, one from the Materials Project in space group P6_3mc."]}, "run_times": {"this_property": ["HSE06 single point with band energies (9 atoms, 96 k-points, bands at 3 k-points): 41 s on 16 vCPUs (AMD EPYC).", "HSE06+SOC single point with band energies (9 atoms, 96 k-points, bands at 2 k-points): 6.4 min on 32 vCPUs (Intel Xeon).", "Together these used 3.6 vCPU-hours."]}}